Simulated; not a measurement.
{"formula": "K2Mn2O3", "space_group": "P2_1/c", "property": "magnetocrystalline anisotropy and orbital moments", "method": {"name": "r²SCAN with spin–orbit coupling, in the projected form, by second variation, without the spins' canting", "program": "dft", "known_error": "On insulators with first-row d³ or high-spin d⁵ ions in our tests, it missed the measured anisotropy by up to 0.35 meV per magnetic atom. On eight of those in the DFT code, second variation missed by up to 0.13 meV, which was half of that crystal's measured value, and gave the wrong sign for one with a tiny anisotropy. r²SCAN has no unique form for spins that can tilt. On 60 random magnets with small cells, in the DFT code but with older PAW data and coarser k-meshes, the spin–orbit part in its multicollinear form, which we trust less, differed from the projected form's by a median of 21%, and had the other sign for 6."}, "notes": ["These values belong to the calculated collinear order, which may well not be the real one, and another order would have others.", "The anisotropy is for 0 K, and includes the dipolar energy. We haven't tested the orbital moments against measurements.", "An element's sites are numbered as they come in the structure.", "The remaining notes are on the crystal's structure and ground state.", "A non-collinear magnetic order, of which none was calculated, may be lower.", "In our tests on oxides of divalent Mn or Ni, the gap in r²SCAN with a U was mostly too narrow, by up to 1.8 eV.", "r²SCAN+U can choose the wrong magnetic order, or give one to a crystal that really has none."], "caution": "Some of these results are doubtful; see the notes after them.", "structure": {"cell": {"a": 5.944, "b": 6.486, "c": 6.3, "beta": 113.27}, "sites": [["K", "4e", 0.1871, 0.138, 0.4311], ["Mn", "4e", 0.3324, 0.615, 0.5664], ["O", "2a", 0, 0, 0], ["O", "4e", 0.4181, 0.6309, 0.2786]], "relaxed_in": "r²SCAN+U (U = 1.7 eV on Mn)", "starting_structure": "a calculated one from the Materials Project"}, "values": {"anisotropy_constant_MJ_per_m3": 0.021, "anisotropy_energy_meV_per_magnetic_atom": 0.0072, "easy_axis": "b", "hard_axis": "[−0.89 0 1]", "direction_is_clear_of_the_known_error": false, "orbital_moments_μB": {"spins along b": {"Mn": 0.002}, "spins along [1 0 0.87]": {"Mn": 0.002}}}, "ground_state": {"method": "r²SCAN+U", "program": "dft", "energy_above_hull_meV_per_atom": 0, "magnetic_order": "antiferromagnetic"}, "notes_on_the_results": {"notes": ["In the calculated order, spins are opposed in all of the Mn–Mn pairs at 2.87 Å and in all at 3.60 Å. The real crystal's pattern can be another.", "Spin–orbit coupling is added to the collinear state by second variation. In r²SCAN the spin moments within atomic spheres are Mn ±3.83, O2 ±0.05 μB. This calculation leaves out the U, so its moments and gap differ from the ground state's. Without spin–orbit coupling, and on a rough k-mesh, the gap is about 1.4 eV.", "The easiest direction comes out as b. Spins along [1 0 0.87] cost 0.0072 meV per magnetic atom more, and along [−0.89 0 1], the hardest, 0.0830. The barrier between the first two is K = 0.0207 MJ/m³. K is less than semilocal functionals usually miss by in an insulator, so which direction is easier isn't settled.", "In meV per magnetic atom, the energy along [1 0 0.87] less that along b is made of +0.0031 from spin–orbit coupling in second variation and +0.0041 from the dipolar fields between the atoms (without a sample's shape). Half the change in each element's spin–orbit energy is K −0.0004, Mn +0.0031, O +0.0004. That splits what two elements cause together equally between them, and would add up to the first part if second order were exact.", "Orbital moments are means over a site's atoms, projected on orthogonalised (Löwdin) atomic orbitals, in second variation, and positive where parallel to the atom's spin.", "The dipolar part is summed over the spin density of the run without spin–orbit coupling. It leaves out each atom's field on itself, taking an atom to be all the points that lie nearest to it. With touching spheres as the atoms, it would be +0.0024 meV per magnetic atom, in place of +0.0041.", "In its projected form, r²SCAN sees the spin density only along the direction that is being tested, so a tilt of the spins away from that direction has no exchange field. Symmetry lets the spins cant when they lie along some of these directions. The projected form leaves out the energy of that canting, which can exceed the whole anisotropy, and reverse its sign. Second variation in the multicollinear form, which includes canting but can also give an ion a false anisotropy, above all one of spin ½, would make the whole energy along [1 0 0.87] less that along b +0.0157 meV per magnetic atom, in place of +0.0072.", "The finest k-mesh has 320 points, with a smearing of 0.05 eV. The directions are compared by their free energies at that smearing. The PAW data and the cutoff, of 594 eV, are the defaults of the DFT code."]}, "run_times": {"this_property": ["r²SCAN single point (14 atoms, 40 k-points, spin-polarised): 22 s on 4 vCPUs (Intel Xeon).", "NumPy and SciPy, dipolar sum over the spin density: 13 s on 4 vCPUs (Intel Xeon).", "r²SCAN single point with force-theorem magnetic anisotropy, continued from the converged state, 3 runs (14 atoms, 40 k-points, spin-polarised): from 70 s to 5.1 min (320-point k-mesh for the non-self-consistent bands) on 4 vCPUs (Intel Xeon), summing to 10 min.", "Together these used 44 vCPU-minutes."]}}